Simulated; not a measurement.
{"step": "Si–H + H in a bond of the channel → bare Si + H₂, in a cell of charge −1", "site": "a dangling bond on Si, backed by two O and one Si", "place": "1.4 Å into the amorphous SiO₂ from interface 1, Si(110) under SiO₂", "stack": "SiO₂ on Si(110)", "series": ["H that takes the H off one passivated site (at H123, a dangling bond on Si, backed by two O and one Si) in a stack of SiO₂ on Si(110), by that H", "X–H + H in a bond of the channel → bare X + H₂, in a cell of charge −1 (X is the site's own atom), at the dangling bond that H123 leaves in a stack of SiO₂ on Si(110), and in stacks of the same bonding, by the channel's share of Ge"], "model": "The clean cell has 231 atoms and is 10.9 × 11.5 Å in the plane. It repeats 19 Å of Si and 12 Å of amorphous SiO₂, with no vacuum. In the plane the Si has r²SCAN's lattice constant (a = 5.444 Å). The film is one small, fully bonded network of about 2.3 g/cm³, which stands in for the glass. The channel's atoms with one, two and three bonds to O number 10, 1 and 0 at interface 1, and 10, 0 and 0 at interface 2. The cell is one of 48 networks that were annealed by switching bonds under a model of springs, with six H atoms on chosen sorts of site. The learned potential PET-MAD relaxed the lowest, and r²SCAN chose among eight for a low energy, a clean gap, a small field in the channel and a usual density. The cell was aged until 47 anneals and pushes with PET-MAD proposed nothing that r²SCAN put 0.01 eV lower. r²SCAN then relaxed its atoms and its period. A real interface has many local structures, and this is only one.", "method": "Plane-wave PAW DFT in our DFT code, with waves that fade out about a cutoff of 510 eV and end at 561, the one k-point (¼, ¼, ¼) and 0.01 eV of Gaussian smearing. A model of springs sketched routes for this step, with its possible partners and the sides from which they meet. A learned potential followed those, and proposed 2 routes. The meta-GGA r²SCAN took a single point at each one's top, and relaxed the ends of each, with all atoms free in a fixed lattice. It ran a climbing-image nudged elastic band of five inner images on 1 of them. The screened hybrid HSE06 then relaxed that route's ends and band again. The values in the double range-separated hybrid HISS are single points on HSE06's structures. A charge's periodic images are removed by this study's own solution of Komsa and Pasquarello's model for layered dielectrics. A band edge is the bulk's in the same functional, lined up by the potential in its layer. Every functional's start, top and end were solved with a search for lower electronic states. This is one step at one site of one model, and another mechanism can be lower. The energies have no vibrations, tunnelling or temperature.", "known_errors": "Against 10 measured activation energies of H₂'s reaction with dangling bonds and of the H's loss, with zero-point terms, HSE06 was 0.35 eV off on average (16% of their size). That missed our marks, but beat predicting no change between like cases. The others' mean misses were: HISS 0.36 eV (17%), r²SCAN 0.39 eV (18%). At the Si and Ge of a channel, its barriers counted from H₂ in the gas were on average 0.33 eV too low (21%), and its energies to free an H atom 0.48 eV too high (18%). Some of the measured barriers count from H₂ dissolved in the oxide, which could move that first error by 0.1 eV (6%) either way. Those are all in Si, SiGe, SiC or SiO₂, and no other material's, passivant's or step's energy was checked. This stack's HSE06 barrier for holes from Si into amorphous SiO₂, as a mean over its interfaces, is 0.91 eV (20%) under the median of 4 laboratories' measurements. This stack's HSE06 barrier for electrons from the valence edge of Si into amorphous SiO₂, as a mean over its interfaces, is 0.33 eV (8%) under the median of 2 laboratories' measurements. In 162 cases drawn at random, a wider search from another seed found a top over 0.1 eV lower in r²SCAN for 11, by up to 1.05 eV (65% of its barrier). In 124 cases, VASP's r²SCAN barrier on the same structures differed by 0.01 eV on average (0.9%). A site alone was relaxed once from the clean stack's structure, with no search for lower forms. ", "notes": ["In HSE06 and r²SCAN H233 starts on Si117 alone, and not midway in a bond.", "In r²SCAN another route's end, with the products placed otherwise, lies 0.39 eV under this one's, so the barrier from there is that much higher."], "conventions": "The reaction energy is the end's less the start's. Each is this route's own local minimum, with the reactants or the products side by side, and their lowest form can lie well under it. Atoms keep their numbers in the clean stack, but for added ones and the site's own H, which follow those, and z runs across the layers. Each near atom is given in one periodic image, so a bond may cross the cell's edge. An IAO charge is an atom's charge in our DFT code's intrinsic atomic orbitals. This thin cell's gap is wider than the bulk's, so it can hold a carrier on atoms that it would leave in a thick layer.", "bonds_in_HSE06": {"broken": ["Si117–H233", "Si122–H232"], "formed": ["H232–H233"]}, "barrier_eV": {"HSE06": 1.78, "HISS": 1.98, "r²SCAN": 1.7}, "reverse_barrier_eV": {"HSE06": 0.57, "HISS": 0.69, "r²SCAN": 0.52}, "reaction_energy_eV": {"HSE06": 1.21, "HISS": 1.29, "r²SCAN": 1.17}, "eV over the neutral dangling bond alone, H₂ in the gas and an electron at the conduction edge of Si": {"start": {"HSE06": -0.28, "HISS": -0.32, "r²SCAN": -0.21}, "top": {"HSE06": 1.5, "HISS": 1.66, "r²SCAN": 1.48}, "end": {"HSE06": 0.93, "HISS": 0.97, "r²SCAN": 0.96}}, "agreement_of_the_functionals": {"spread_of_the_barrier": "0.28 eV, or 16% of HSE06's barrier", "all_give_the_reaction_energy_one_sign": true}, "paths": {"HSE06": {"distance_along_it_angstrom": [0.0, 0.69, 1.41, 2.25, 2.81, 3.35, 3.9], "uncorrected_energy_eV": [0.0, 0.0, 0.29, 1.78, 1.42, 1.21, 1.19], "lengths_angstrom": {"Si113–H233": [2.72, 2.68, 2.52, 2.49, 2.65, 2.9, 3.04], "Si117–H233": [1.55, 1.55, 1.54, 2.01, 2.42, 2.73, 2.88], "Si122–H232": [1.48, 1.48, 1.49, 1.85, 2.17, 2.43, 2.46], "H232–H233": [3.02, 2.86, 2.01, 0.97, 0.78, 0.75, 0.75]}}, "r²SCAN": {"distance_along_it_angstrom": [0.0, 0.76, 1.61, 2.38, 3.07, 4.01, 4.13], "uncorrected_energy_eV": [0.0, 0.0, 0.39, 1.7, 1.3, 1.16, 1.16], "lengths_angstrom": {"Si113–H233": [2.71, 2.7, 2.52, 2.5, 2.77, 3.09, 3.07], "Si117–H233": [1.54, 1.54, 1.55, 2.01, 2.54, 2.92, 2.91], "Si122–H232": [1.48, 1.48, 1.5, 1.85, 2.24, 2.46, 2.46], "H232–H233": [2.98, 2.93, 1.9, 0.96, 0.77, 0.75, 0.75]}}}, "hydrogen's_vibrations_in_r²SCAN": {"moving_atoms_with_all_others_held": ["H232", "H233"], "harmonic_modes_per_cm": {"start": [661, 767, 841, 948, 1822, 2199], "top": ["781i", 634, 740, 1172, 1216, 1439], "end": [313, 450, 538, 599, 689, 4196]}, "zero_point_energy_to_add_eV": {"barrier": {"H": -0.126, "D": -0.089}, "reverse_barrier": {"H": -0.098, "D": -0.069}, "reaction_energy": {"H": -0.028, "D": -0.02}}}, "rates": {"about": "Estimates as (kT/h) exp(−barrier/kT), with any zero-point term above, and with no entropy or tunnelling. They are for atoms that already lie as at that end, so the supply of a reactant isn't in them. A barrier under 0.15 eV has none, nor has a path with no top between its ends, or an end that is held or that lies over a dip. The isotope ratio is from the harmonic partition functions of the modes above. An error of 0.1 eV is a factor of 18 at 125 °C, and of 6 at 400 °C.", "forward at 125 °C": {"log10_per_second": {"HSE06": -8.0, "HISS": -10.5, "r²SCAN": -7.0}, "spread_in_decades": 3.5, "rate_over_that_with_D_for_every_moving_H": 3.1}, "forward at 400 °C": {"log10_per_second": {"HSE06": 0.8, "HISS": -0.7, "r²SCAN": 1.4}, "spread_in_decades": 2.1, "rate_over_that_with_D_for_every_moving_H": 2.0}, "reverse at 125 °C": {"log10_per_second": {"HSE06": 6.9, "HISS": 5.4, "r²SCAN": 7.6}, "spread_in_decades": 2.2, "rate_over_that_with_D_for_every_moving_H": 3.6}, "reverse at 400 °C": {"log10_per_second": {"HSE06": 9.6, "HISS": 8.7, "r²SCAN": 10.0}, "spread_in_decades": 1.3, "rate_over_that_with_D_for_every_moving_H": 2.5}}, "electrons_in_HSE06": {"gap of Si, eV": 1.13, "start": {"iao_charges": {"H232": -0.16, "H233": -0.21, "Si122": 1.18, "Si113": -0.23, "Si117": 0.52}, "localised orbitals over the valence edge of Si": [{"eV": 0.54, "spin": "both", "filling": 1.0, "largest_shares": {"Si119": 0.21, "Si117": 0.1, "Si113": 0.1, "H233": 0.08}}]}, "top": {"iao_charges": {"H232": -0.01, "H233": -0.17, "Si122": 0.88, "Si113": -0.23, "Si117": 0.51}, "localised orbitals over the valence edge of Si": [{"eV": 1.12, "spin": "both", "filling": 1.0, "largest_shares": {"Si122": 0.19, "Si113": 0.18, "H233": 0.13, "H232": 0.1}}]}, "end": {"iao_charges": {"H232": 0.0, "H233": -0.03, "Si122": 0.69, "Si113": -0.25, "Si117": 0.52}, "localised orbitals over the valence edge of Si": [{"eV": 1.11, "spin": "both", "filling": 1.0, "largest_shares": {"Si122": 0.34, "Si113": 0.2, "O228": 0.06, "H232": 0.05}}]}}, "ends_in_HSE06": {"start": [{"atom": "H232", "bonds_angstrom": {"Si122": 1.477}}, {"atom": "H233", "bonds_angstrom": {"Si117": 1.548}}, {"atom": "Si122", "bonds_angstrom": {"H232": 1.477, "O228": 1.625, "O189": 1.631, "Si113": 2.33}, "bond_angles_degrees": [104.0, 106.2, 106.6, 110.9, 112.3, 115.9]}, {"atom": "Si113", "bonds_angstrom": {"Si122": 2.33, "Si117": 2.341, "Si105": 2.353, "Si118": 2.365}, "bond_angles_degrees": [94.6, 96.7, 106.6, 111.3, 115.6, 128.7]}, {"atom": "Si117", "bonds_angstrom": {"H233": 1.548, "O205": 1.683, "Si106": 2.315, "Si113": 2.341, "Si119": 2.512}}], "end": [{"atom": "H232", "bonds_angstrom": {"H233": 0.75}}, {"atom": "H233", "bonds_angstrom": {"H232": 0.75}}, {"atom": "Si122", "bonds_angstrom": {"O228": 1.672, "O189": 1.679, "Si113": 2.514}, "bond_angles_degrees": [100.5, 102.0, 104.7]}, {"atom": "Si113", "bonds_angstrom": {"Si117": 2.351, "Si118": 2.371, "Si105": 2.391, "Si122": 2.514}, "bond_angles_degrees": [99.2, 99.9, 102.4, 103.8, 114.1, 137.8]}, {"atom": "Si117", "bonds_angstrom": {"O205": 1.661, "Si106": 2.319, "Si119": 2.334, "Si113": 2.351}, "bond_angles_degrees": [95.7, 104.6, 107.4, 113.8, 117.1, 117.4]}]}, "near_atoms_in_HSE06_angstrom": {"start": {"H233": [-0.51, -0.22, -0.69], "H232": [1.19, 0.39, 1.72], "Si117": [0.53, -1.29, -1.12], "O205": [0.11, -2.24, 0.21], "Si113": [2.06, 0.48, -1.2], "Si122": [2.53, 0.43, 1.08], "O193": [-0.08, 2.63, 0.22], "O176": [-2.72, 0.13, 0.48], "Si118": [0.79, 2.48, -1.18], "Si142": [-2.61, 0.66, 1.98], "Si106": [-0.58, -1.46, -3.14], "O175": [-1.77, -0.34, 2.97], "O207": [-1.97, 2.14, 1.94], "Si108": [-1.97, 0.45, -2.94], "Si116": [-3.42, 0.4, -1.0], "Si137": [-0.68, -3.56, 0.62], "Si155": [-1.23, 3.32, 1.11], "O189": [3.33, -0.88, 1.62], "O202": [0.42, -1.45, 3.59], "O228": [3.23, 1.8, 1.6], "Si130": [-0.62, -0.32, 4.11], "Si119": [2.23, -3.13, -1.26], "O186": [3.16, -3.12, 0.15], "O163": [-0.27, 1.26, 4.3], "Si105": [3.57, 0.44, -3.01], "Si157": [4.11, -2.18, 1.05], "Si154": [3.97, 3.17, 1.18]}, "top, those over 0.1 Å from the start": {"H233": [0.0, 0.0, 0.0], "H232": [0.57, 0.18, 0.77], "Si117": [0.75, -1.43, -1.19], "O205": [0.05, -2.24, 0.09], "Si122": [2.36, 0.39, 1.15], "O228": [3.14, 1.76, 1.67], "Si119": [2.3, -3.24, -1.27], "Si154": [3.89, 3.11, 1.22]}, "end, those over 0.1 Å from the start": {"H233": [-0.56, 0.12, 0.5], "H232": [0.01, 0.3, 0.95], "Si117": [0.86, -1.57, -1.33], "O205": [-0.07, -2.13, -0.07], "Si113": [2.07, 0.41, -0.98], "Si122": [2.4, 0.4, 1.52], "O193": [-0.14, 2.7, 0.16], "Si137": [-0.72, -3.46, 0.54], "O189": [3.34, -0.97, 1.74], "O202": [0.47, -1.38, 3.64], "O228": [3.46, 1.68, 1.69], "Si119": [2.39, -3.34, -1.28], "Si105": [3.44, 0.42, -2.94]}}, "run_times": ["r²SCAN relaxation in our DFT code (231 atoms): 48 s on 16 vCPUs (AMD EPYC).", "r²SCAN single point with a search for lower states in our DFT code, 5 runs (230 to 232 atoms): 91 to 334 s each on 16 vCPUs (AMD EPYC, Intel Xeon).", "sketches of the reaction's routes from a model of springs: 3 s on 2 vCPUs (AMD EPYC).", "searches for saddles and their ends with a learned potential, and not DFT (232 atoms): 77 s on one shared H100.", "r²SCAN single point in our DFT code, 2 runs (232 atoms): 47 to 65 s each on 16 vCPUs (AMD EPYC).", "r²SCAN relaxation of a reaction's end in our DFT code, 5 runs (230 to 232 atoms): 106 to 181 s each on 16 vCPUs (AMD EPYC, AMD EPYC 9755, Intel Xeon).", "r²SCAN elastic band in our DFT code (232 atoms): 649 s on 16 vCPUs (AMD EPYC).", "HSE06 relaxation in our DFT code (231 atoms): 241 s on 16 vCPUs (AMD EPYC).", "HSE06 single point with a search for lower states in our DFT code, 3 runs (231 to 232 atoms): 29 to 36 s each on one H100.", "HSE06 relaxation of a reaction's end in our DFT code, 2 runs (232 atoms): 261 to 526 s each on 16 vCPUs (Intel Xeon).", "HSE06 elastic band in our DFT code (232 atoms): 4,661 s on 32 vCPUs (Intel Xeon).", "HSE06 single point with a search for lower states in our DFT code (232 atoms): 545 s on 32 vCPUs (AMD EPYC).", "HSE06 relaxation of a reaction's end in our DFT code (230 atoms): 15 s on one H200.", "HSE06 single point with a search for lower states in our DFT code (230 atoms): 33 s on one H200.", "HISS single point with a search for lower states in our DFT code, 4 runs (231 to 232 atoms): 45 to 59 s each on one H100.", "HISS single point with a search for lower states in our DFT code (230 atoms): 56 s on one H200.", "r²SCAN displacements of hydrogen in our DFT code, 3 runs (232 atoms): 209 to 645 s each on 16 vCPUs (AMD EPYC, Intel Xeon)."]}